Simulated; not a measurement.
{"formula": "ZnSe", "space_group": "F-43m", "property": "Bader charges", "method": {"name": "r²SCAN, with Bader's analysis of the density", "program": "our DFT code", "known_error": "In our tests on over 100 crystals, our DFT code's and VASP's mean charges of an element differed by 0.01 e in the median, and by about 0.3 e at most, in perchlorates, where our DFT code's match a calculation with all the electrons."}, "notes": ["A Bader charge is not an oxidation state: in a salt it's usually smaller, and in an alloy it also counts how the atoms share the space.", "Our own script averages the atoms' charges, and gives any maximum of the density on a bond between two like atoms of a non-metal or metalloid to those atoms.", "The remaining notes are on the crystal's structure and ground state.", "The gap in r²SCAN is typically 20 to 30% too narrow, by our tests."], "structure": {"cell": {"a": 5.666}, "sites": [["Zn", "4a", 0, 0, 0], ["Se", "4c", 0.25, 0.25, 0.25]], "relaxed_in": "r²SCAN", "starting_structure": "a measured one from the Crystallography Open Database"}, "values": {"mean_charges_e": {"Zn": 0.83, "Se": -0.83}, "mean_basin_volumes_Å3": {"Zn": 14.7, "Se": 30.8}}, "ground_state": {"method": "r²SCAN", "program": "our DFT code", "energy_above_hull_meV_per_atom": 0, "magnetic_order": "none"}, "run_times": {"this_property": ["Our DFT code, r²SCAN single point with Bader charges (2 atoms, 9×9×9 k-mesh): 2 s on 4 vCPUs (AMD EPYC)."]}}